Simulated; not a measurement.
{"material": "La₀.₅Y₀.₅ScO₃/LaGaO₃ on LaGaO₃(001)", "family": "junctions of perovskite oxides", "design": {"substrate": "LaGaO3", "face": "001", "first": "La0.5Y0.5ScO3", "second": "LaGaO3"}, "junction": "La₀.₅Y₀.₅ScO₃/LaGaO₃ on LaGaO₃(001)", "structure": "perovskite", "substrate": "LaGaO₃", "face": "(001)", "method": {"program": "dft", "version": "0.2.0 for most permittivities and relaxations of superlattices", "settings": "PAW at 520 eV. Each layer is relaxed in r²SCAN as a strained bulk crystal. Its band edges are those of a dielectric-dependent hybrid, which is PBE0 with its share of exact exchange set once to the inverse of the layer's electronic permittivity in r²SCAN. r²SCAN adds the shifts from a finer k-mesh and from spin–orbit coupling. The potentials at the atoms of an r²SCAN superlattice line up the two layers, whose middles are held while the interfaces relax, and the barriers are the mean of its two interfaces'."}, "check_against_measurements": {"summary": "The barrier for holes was compared with five measured junctions (Schafranek et al., 2011; Treske et al., 2015; Baniecki et al., 2017; Kim et al., 2019; Hoffmann et al., 2026), which are too few for a verdict. Two of the five are photoemission values that their authors think 0.3 and 0.4 eV too small, and two more junctions were left out since laboratories disagree. Its mean error was 0.58 eV in a value, more than the measured values' mean size of 0.34 eV, and 0.43 eV in a change between two junctions, which beats predicting no change (0.73 eV) only through one of the five. Two barriers calculated as 1.1 eV were measured as 0.16 and 0.30 eV, and one calculated as −0.54 eV as 0.15 eV. HSE06, which hadn't been chosen beforehand, did better on the same five, with 0.37 eV in a value and 0.16 eV in a change. The barrier for electrons did worse than predicting no change, with a mean error of 1.2 eV on six junctions, whose values were derived from valence offsets and gaps, or from tunnelling fits that their authors call underestimates (Kim et al., 2017 and 2019; Cho et al., 2021). Alloys and the gaps are unchecked.", "properties": {"barrier for holes": {"bar": "missed, with too few cases, an error in a change of 0.43 eV, against a bar of 0.35 and 0.73 for predicting no change, and an error in a value of 0.58 eV, against a bar of 0.17", "least_change_taken_as_resolved": "0.75 eV"}}, "failed": {"barrier for electrons": "an error in a change of 0.83 eV, against a bar of 0.13 and 0.27 for predicting no change"}}, "warnings": "An alloy is one small ordered cell, the interfaces are undoped, and the atoms don't vibrate. Whether a layer could be grown, or would relax its strain, separate or take another structure, is untested. Each bulk layer keeps a centre of inversion, so a ferroelectric is calculated unpolarised. The superlattice's free planes can polarise. In five junctions with a titanate, barring their moves in the plane changed the r²SCAN line-up by up to 0.05 eV. Relaxed in the DFT code's r²SCAN, eleven alloys' lattice constants lay from 0.1% below to 0.8% above the interpolated ones, so an alloy's strains can be out by that much. Two B cations in equal amounts are in rock-salt order, whose gap may be far from a random alloy's. The layers share an AO plane at one interface and a BO₂ plane at the other, and the barriers are the mean of the two. Those planes leave no charge even where the cations' valences differ, so any electron gas is left out.", "definitions": "The barrier for electrons is the second layer's conduction edge less the first's, and that for holes is the first's valence edge less the second's. Of the four methods, the last is the result, and the only one that the check against measurements speaks of. The substrate only sets the lattice in the plane. Strain is positive under tension, against a lattice that in an alloy is interpolated linearly between calculated ones.", "barriers_from_the_first_layer_into_the_second_eV": {"r²SCAN": {"electrons": -0.318, "holes": 0.111}, "HSE06": {"electrons": -0.622, "holes": 0.15}, "dielectric-dependent hybrid": {"electrons": -0.663, "holes": 0.113}, "that hybrid with spin–orbit coupling": {"electrons": -0.664, "holes": 0.117}}, "calculated_alignment": "staggered (type II)", "layers": [{"material": "La₀.₅Y₀.₅ScO₃", "is_an_ordered_model_of_an_alloy": true, "strains_along_the_cell_vectors_in_the_plane_percent": [-2.55, -2.55], "principal_strains_in_the_plane_percent": [-2.55, -2.55], "strain_along_the_growth_percent": 2.73, "mean_bonds_A": {"Sc–O": 2.085}, "mean_B_O_B_angles_degrees": {"in the plane": 143.5, "across the plane": 145.5}, "electronic_permittivity_r2scan": 4.5, "share_of_exact_exchange": 0.222, "orbitals_of_the_edges_r2scan": {"valence": {"O 2p": 0.953, "La 5p": 0.012, "La 5d": 0.013, "Y 4d": 0.013}, "conduction": {"O 2p": 0.041, "Sc 3d": 0.682, "La 5d": 0.118, "La 4f": 0.141, "Y 4d": 0.017}}, "gap_eV": {"r²SCAN": 4.609, "HSE06": 5.907, "dielectric-dependent hybrid": 6.371, "that hybrid with spin–orbit coupling": 6.369}, "structure_before_relaxing_A": {"symbols": ["O", "O", "O", "O", "O", "O", "O", "O", "O", "O", "O", "O", "Sc", "Sc", "Sc", "Sc", "La", "Y", "La", "Y"], "cell": [[5.509, 0.0, 0.0], [0.0, 5.509, 0.0], [0.0, 0.0, 8.119741]], "positions": [[1.239525, 1.514975, -0.202982], [3.994025, 1.239525, 0.202982], [1.514975, 4.269475, -0.202982], [4.269475, 3.994025, 0.202982], [0.275466, 0.0, 2.029935], [2.479034, 2.7545, 2.029935], [1.239525, 1.514975, 4.262853], [3.994025, 1.239525, 3.856889], [1.514975, 4.269475, 4.262853], [4.269475, 3.994025, 3.856889], [-0.275466, 0.0, 6.089806], [3.029966, 2.7545, 6.089806], [0.0, 0.0, 0.0], [2.7545, 2.7545, 0.0], [0.0, 0.0, 4.059871], [2.7545, 2.7545, 4.059871], [2.7545, 0.0, 2.029935], [0.0, 2.7545, 2.029935], [2.7545, 0.0, 6.089806], [0.0, 2.7545, 6.089806]]}, "structure_after_relaxing_A": {"symbols": ["O", "O", "O", "O", "O", "O", "O", "O", "O", "O", "O", "O", "Sc", "Sc", "Sc", "Sc", "La", "Y", "La", "Y"], "cell": [[5.509, 0.0, 0.0], [0.0, 5.509, 0.0], [0.0, 0.0, 8.213632]], "positions": [[1.076788, 1.682141, 7.665715], [3.860577, 1.109969, 0.450059], [1.648423, 4.399031, 7.763573], [4.432212, 3.826859, 0.547917], [0.513978, 0.281579, 2.053408], [2.076958, 2.879337, 2.053408], [1.076788, 1.682141, 4.654733], [3.860577, 1.109969, 3.656757], [1.648423, 4.399031, 4.556875], [4.432212, 3.826859, 3.558899], [4.995022, -0.281579, 6.160224], [3.432042, 2.629663, 6.160224], [0.0, -0.0, -0.0], [2.7545, 2.7545, -0.0], [0.0, -0.0, 4.106816], [2.7545, 2.7545, 4.106816], [2.814924, -0.244947, 2.053408], [-0.110214, 2.480611, 2.053408], [2.694076, 0.244947, 6.160224], [0.110214, 3.028389, 6.160224]]}}, {"material": "LaGaO₃", "is_an_ordered_model_of_an_alloy": false, "strains_along_the_cell_vectors_in_the_plane_percent": [0.0, 0.0], "principal_strains_in_the_plane_percent": [0.0, 0.0], "strain_along_the_growth_percent": -0.03, "mean_bonds_A": {"Ga–O": 1.98}, "mean_B_O_B_angles_degrees": {"in the plane": 159.9, "across the plane": 157.8}, "electronic_permittivity_r2scan": 4.63, "share_of_exact_exchange": 0.216, "orbitals_of_the_edges_r2scan": {"valence": {"O 2p": 0.931, "La 5p": 0.015, "La 5d": 0.041, "La 4f": 0.008}, "conduction": {"O 2s": 0.252, "O 2p": 0.09, "Ga 4s": 0.513, "La 5s": 0.013, "La 6s": 0.073, "La 5d": 0.049, "La 4f": 0.009}}, "gap_eV": {"r²SCAN": 4.402, "HSE06": 5.435, "dielectric-dependent hybrid": 5.822, "that hybrid with spin–orbit coupling": 5.822}, "structure_before_relaxing_A": {"symbols": ["O", "O", "O", "O", "O", "O", "O", "O", "O", "O", "O", "O", "Ga", "Ga", "Ga", "Ga", "La", "La", "La", "La"], "cell": [[5.509, 0.0, 0.0], [0.0, 5.509, 0.0], [0.0, 0.0, 7.79]], "positions": [[1.239525, 1.514975, -0.194773], [3.994025, 1.239525, 0.194773], [1.514975, 4.269475, -0.194773], [4.269475, 3.994025, 0.194773], [0.275418, 0.0, 1.9475], [2.479082, 2.7545, 1.9475], [1.239525, 1.514975, 4.089773], [3.994025, 1.239525, 3.700227], [1.514975, 4.269475, 4.089773], [4.269475, 3.994025, 3.700227], [-0.275418, 0.0, 5.8425], [3.029918, 2.7545, 5.8425], [0.0, 0.0, 0.0], [2.7545, 2.7545, 0.0], [0.0, 0.0, 3.895], [2.7545, 2.7545, 3.895], [2.7545, 0.0, 1.9475], [0.0, 2.7545, 1.9475], [2.7545, 0.0, 5.8425], [0.0, 2.7545, 5.8425]]}, "structure_after_relaxing_A": {"symbols": ["O", "O", "O", "O", "O", "O", "O", "O", "O", "O", "O", "O", "Ga", "Ga", "Ga", "Ga", "La", "La", "La", "La"], "cell": [[5.509, 0.0, 0.0], [0.0, 5.509, 0.0], [0.0, 0.0, 7.788001]], "positions": [[1.243878, 1.513764, 7.500747], [3.998378, 1.240736, 0.287254], [1.510622, 4.268264, 7.500747], [4.265122, 3.995236, 0.287254], [0.379071, 0.049131, 1.947], [2.375429, 2.803631, 1.947], [1.243878, 1.513764, 4.181254], [3.998378, 1.240736, 3.606747], [1.510622, 4.268264, 4.181254], [4.265122, 3.995236, 3.606747], [5.129929, -0.049131, 5.841001], [3.133571, 2.705369, 5.841001], [0.0, 0.0, 0.0], [2.7545, 2.7545, 0.0], [0.0, 0.0, 3.894], [2.7545, 2.7545, 3.894], [2.785178, -0.117727, 1.947], [-0.030678, 2.636773, 1.947], [2.723822, 0.117727, 5.841001], [0.030678, 2.872227, 5.841001]]}}], "superlattice": {"thicknesses_A": {"La₀.₅Y₀.₅ScO₃": 22.6, "LaGaO₃": 25.3}, "atoms_held": [1, 3, 6, 8, 11, 14, 17, 20, 23, 26, 29, 31, 34, 36, 39, 42, 45, 48, 51, 53, 56, 59, 63, 66, 70, 73, 76, 79, 82, 85, 89, 92, 95, 98, 102, 105, 108, 111, 115, 118], "structure_before_relaxing_A": {"symbols": ["O", "O", "O", "O", "O", "O", "O", "O", "O", "O", "O", "O", "O", "O", "O", "O", "O", "O", "O", "O", "O", "O", "O", "O", "O", "O", "O", "O", "O", "O", "O", "O", "O", "Sc", "Sc", "Sc", "Sc", "Sc", "Sc", "Sc", "Sc", "Sc", "Sc", "Sc", "La", "La", "La", "Y", "Y", "Y", "La", "La", "Y", "Y", "Y", "O", "O", "O", "O", "O", "O", "O", "O", "O", "O", "O", "O", "O", "O", "O", "O", "O", "O", "O", "O", "O", "O", "O", "O", "O", "O", "O", "O", "O", "O", "O", "O", "O", "O", "O", "O", "O", "O", "O", "Ga", "Ga", "Ga", "Ga", "Ga", "Ga", "Ga", "Ga", "Ga", "Ga", "Ga", "Ga", "Ga", "La", "La", "La", "La", "La", "La", "La", "La", "La", "La", "La", "La", "La"], "cell": [[5.509, 0.0, 0.0], [0.0, 5.509, 0.0], [0.0, 0.0, 47.898491]], "positions": [[1.076788, 1.682141, 47.350574], [1.076788, 1.682141, 7.665715], [1.076788, 1.682141, 15.879347], [3.860577, 1.109969, 8.663691], [3.860577, 1.109969, 16.877323], [1.648423, 4.399031, 47.448432], [1.648423, 4.399031, 7.763573], [1.648423, 4.399031, 15.977205], [4.432212, 3.826859, 8.761549], [4.432212, 3.826859, 16.975181], [0.513978, 0.281579, 2.053408], [0.513978, 0.281579, 10.26704], [0.513978, 0.281579, 18.480672], [2.076958, 2.879337, 2.053408], [2.076958, 2.879337, 10.26704], [2.076958, 2.879337, 18.480672], [1.076788, 1.682141, 4.654733], [1.076788, 1.682141, 12.868365], [1.076788, 1.682141, 21.081997], [3.860577, 1.109969, 3.656757], [3.860577, 1.109969, 11.870389], [3.860577, 1.109969, 20.084021], [1.648423, 4.399031, 4.556875], [1.648423, 4.399031, 12.770507], [1.648423, 4.399031, 20.984139], [4.432212, 3.826859, 3.558899], [4.432212, 3.826859, 11.772531], [4.432212, 3.826859, 19.986163], [4.995022, 5.227421, 6.160224], [4.995022, 5.227421, 14.373856], [3.432042, 2.629663, 6.160224], [3.432042, 2.629663, 14.373856], [3.432042, 2.629663, 22.587488], [0.0, 0.0, 0.0], [0.0, 0.0, 8.213632], [0.0, 0.0, 16.427264], [2.7545, 2.7545, 8.213632], [2.7545, 2.7545, 16.427264], [0.0, 0.0, 4.106816], [0.0, 0.0, 12.320448], [0.0, 0.0, 20.53408], [2.7545, 2.7545, 4.106816], [2.7545, 2.7545, 12.320448], [2.7545, 2.7545, 20.53408], [2.814924, 5.264053, 2.053408], [2.814924, 5.264053, 10.26704], [2.814924, 5.264053, 18.480672], [5.398786, 2.480611, 2.053408], [5.398786, 2.480611, 10.26704], [5.398786, 2.480611, 18.480672], [2.694076, 0.244947, 6.160224], [2.694076, 0.244947, 14.373856], [0.110214, 3.028389, 6.160224], [0.110214, 3.028389, 14.373856], [0.110214, 3.028389, 22.587488], [1.243878, 1.513764, 24.247234], [1.243878, 1.513764, 32.035235], [1.243878, 1.513764, 39.823236], [3.998378, 1.240736, 24.821742], [3.998378, 1.240736, 32.609743], [3.998378, 1.240736, 40.397744], [3.998378, 1.240736, 0.287254], [1.510622, 4.268264, 24.247234], [1.510622, 4.268264, 32.035235], [1.510622, 4.268264, 39.823236], [4.265122, 3.995236, 24.821742], [4.265122, 3.995236, 32.609743], [4.265122, 3.995236, 40.397744], [4.265122, 3.995236, 0.287254], [0.379071, 0.049131, 26.481488], [0.379071, 0.049131, 34.269489], [0.379071, 0.049131, 42.05749], [2.375429, 2.803631, 26.481488], [2.375429, 2.803631, 34.269489], [2.375429, 2.803631, 42.05749], [1.243878, 1.513764, 28.715742], [1.243878, 1.513764, 36.503743], [1.243878, 1.513764, 44.291744], [3.998378, 1.240736, 28.141235], [3.998378, 1.240736, 35.929236], [3.998378, 1.240736, 43.717237], [1.510622, 4.268264, 28.715742], [1.510622, 4.268264, 36.503743], [1.510622, 4.268264, 44.291744], [4.265122, 3.995236, 28.141235], [4.265122, 3.995236, 35.929236], [4.265122, 3.995236, 43.717237], [5.129929, 5.459869, 22.587488], [5.129929, 5.459869, 30.375489], [5.129929, 5.459869, 38.16349], [5.129929, 5.459869, 45.951491], [3.133571, 2.705369, 30.375489], [3.133571, 2.705369, 38.16349], [3.133571, 2.705369, 45.951491], [0.0, 0.0, 24.534488], [0.0, 0.0, 32.322489], [0.0, 0.0, 40.11049], [2.7545, 2.7545, 24.534488], [2.7545, 2.7545, 32.322489], [2.7545, 2.7545, 40.11049], [2.7545, 2.7545, 0.0], [0.0, 0.0, 28.428488], [0.0, 0.0, 36.216489], [0.0, 0.0, 44.00449], [2.7545, 2.7545, 28.428488], [2.7545, 2.7545, 36.216489], [2.7545, 2.7545, 44.00449], [2.785178, 5.391273, 26.481488], [2.785178, 5.391273, 34.269489], [2.785178, 5.391273, 42.05749], [5.478322, 2.636773, 26.481488], [5.478322, 2.636773, 34.269489], [5.478322, 2.636773, 42.05749], [2.723822, 0.117727, 22.587488], [2.723822, 0.117727, 30.375489], [2.723822, 0.117727, 38.16349], [2.723822, 0.117727, 45.951491], [0.030678, 2.872227, 30.375489], [0.030678, 2.872227, 38.16349], [0.030678, 2.872227, 45.951491]]}, "structure_after_relaxing_A": {"symbols": ["O", "O", "O", "O", "O", "O", "O", "O", "O", "O", "O", "O", "O", "O", "O", "O", "O", "O", "O", "O", "O", "O", "O", "O", "O", "O", "O", "O", "O", "O", "O", "O", "O", "Sc", "Sc", "Sc", "Sc", "Sc", "Sc", "Sc", "Sc", "Sc", "Sc", "Sc", "La", "La", "La", "Y", "Y", "Y", "La", "La", "Y", "Y", "Y", "O", "O", "O", "O", "O", "O", "O", "O", "O", "O", "O", "O", "O", "O", "O", "O", "O", "O", "O", "O", "O", "O", "O", "O", "O", "O", "O", "O", "O", "O", "O", "O", "O", "O", "O", "O", "O", "O", "O", "Ga", "Ga", "Ga", "Ga", "Ga", "Ga", "Ga", "Ga", "Ga", "Ga", "Ga", "Ga", "Ga", "La", "La", "La", "La", "La", "La", "La", "La", "La", "La", "La", "La", "La"], "cell": [[5.509, 0.0, 0.0], [0.0, 5.509, 0.0], [0.0, 0.0, 47.898491]], "positions": [[1.209626, 1.628053, 47.588559], [1.076788, 1.682141, 7.665715], [1.08033, 1.682872, 15.873372], [3.860577, 1.109969, 8.663691], [3.86324, 1.124075, 16.890791], [1.676567, 4.344568, 47.624481], [1.648423, 4.399031, 7.763573], [1.6426, 4.402195, 15.978102], [4.432212, 3.826859, 8.761549], [4.422356, 3.841872, 16.994019], [0.478632, 0.265018, 2.095704], [0.513978, 0.281579, 10.26704], [0.50961, 0.300629, 18.48789], [2.101441, 2.864742, 2.055805], [2.076958, 2.879337, 10.26704], [2.067281, 2.886545, 18.485963], [1.068844, 1.685353, 4.654171], [1.076788, 1.682141, 12.868365], [1.045228, 1.724444, 21.106871], [3.843833, 1.103198, 3.661931], [3.860577, 1.109969, 11.870389], [3.847953, 1.120852, 20.112357], [1.640104, 4.398611, 4.555199], [1.648423, 4.399031, 12.770507], [1.683455, 4.45558, 20.944955], [4.424588, 3.828151, 3.53722], [4.432212, 3.826859, 11.772531], [4.431903, 3.837097, 20.024127], [4.987446, 5.22427, 6.166589], [4.995022, 5.227421, 14.373856], [3.432299, 2.630128, 6.15889], [3.432042, 2.629663, 14.373856], [3.346946, 2.675267, 22.590432], [0.024843, -0.011396, 0.085605], [0.0, 0.0, 8.213632], [-0.001571, 0.009948, 16.432375], [2.7545, 2.7545, 8.213632], [2.749928, 2.760273, 16.432263], [-0.017414, -0.000329, 4.124928], [0.0, 0.0, 12.320448], [0.011085, 0.022648, 20.534351], [2.755511, 2.75745, 4.103827], [2.7545, 2.7545, 12.320448], [2.722279, 2.762988, 20.537853], [2.79924, 5.278831, 2.032065], [2.814924, 5.264053, 10.26704], [2.815944, 5.271668, 18.497374], [5.398191, 2.483668, 2.038536], [5.398786, 2.480611, 10.26704], [5.384298, 2.497335, 18.502046], [2.686158, 0.247883, 6.156389], [2.694076, 0.244947, 14.373856], [0.111301, 3.02671, 6.164953], [0.110214, 3.028389, 14.373856], [0.067664, 3.031686, 22.642554], [1.138813, 1.610428, 24.150227], [1.243878, 1.513764, 32.035235], [1.249291, 1.512707, 39.820083], [3.928719, 1.182637, 24.846435], [3.998378, 1.240736, 32.609743], [4.004634, 1.247849, 40.393017], [3.902181, 1.221461, 0.435025], [1.525132, 4.28057, 24.185824], [1.510622, 4.268264, 32.035235], [1.508797, 4.267441, 39.821673], [4.303872, 3.954741, 24.857583], [4.265122, 3.995236, 32.609743], [4.264458, 4.002566, 40.393827], [4.35267, 3.834029, 0.496233], [0.396501, 0.065781, 26.451201], [0.379071, 0.049131, 34.269489], [0.386339, 0.05729, 42.055067], [2.368736, 2.797834, 26.46041], [2.375429, 2.803631, 34.269489], [2.375397, 2.808932, 42.056854], [1.25502, 1.4989, 28.716134], [1.243878, 1.513764, 36.503743], [1.249416, 1.52617, 44.294321], [4.006171, 1.233229, 28.142807], [3.998378, 1.240736, 35.929236], [4.006489, 1.255725, 43.701535], [1.51132, 4.258027, 28.70656], [1.510622, 4.268264, 36.503743], [1.521768, 4.282172, 44.293947], [4.27063, 3.988537, 28.137273], [4.265122, 3.995236, 35.929236], [4.267147, 4.008495, 43.687807], [5.061374, 5.2834, 22.586722], [5.133819, 5.454314, 30.372538], [5.129929, 5.459869, 38.16349], [5.115863, 5.444653, 45.937042], [3.134378, 2.704125, 30.371582], [3.133571, 2.705369, 38.16349], [3.186076, 2.700209, 45.96793], [-0.02811, 0.013538, 24.504331], [0.0, 0.0, 32.322489], [0.002282, 0.003149, 40.108184], [2.782158, 2.768141, 24.50048], [2.7545, 2.7545, 32.322489], [2.756386, 2.757882, 40.111029], [2.728095, 2.74969, 0.101228], [0.006416, -0.006998, 28.420286], [0.0, 0.0, 36.216489], [-0.003049, 0.005522, 43.995943], [2.757347, 2.740935, 28.419115], [2.7545, 2.7545, 36.216489], [2.771398, 2.773072, 44.011348], [2.792463, 5.358979, 26.502904], [2.785178, 5.391273, 34.269489], [2.7896, 5.398447, 42.049561], [5.483536, 2.614519, 26.466879], [5.478322, 2.636773, 34.269489], [5.484723, 2.642219, 42.048348], [2.702765, 0.217378, 22.617337], [2.726794, 0.112042, 30.377496], [2.723822, 0.117727, 38.16349], [2.723732, 0.171431, 45.926251], [0.031679, 2.867483, 30.37016], [0.030678, 2.872227, 38.16349], [0.047046, 2.88842, 45.939315]]}}, "run_times": ["r²SCAN relaxation of a strained layer in the DFT code, 2 runs (20 atoms): 55 to 93 s each on 16 vCPUs (Intel Xeon).", "r²SCAN bands and permittivity of a strained layer in the DFT code (20 atoms): 149 s on 16 vCPUs (Intel Xeon).", "r²SCAN, HSE06, dielectric-dependent hybrid and spin–orbit levels of a strained layer in the DFT code, 2 runs (20 atoms): 123 to 166 s each on 16 vCPUs (AMD EPYC, Intel Xeon).", "r²SCAN relaxation of a strained layer in the DFT code, 2 runs (20 atoms): 37 s each on 16 vCPUs (AMD EPYC).", "r²SCAN bands and permittivity of a strained layer in the DFT code (20 atoms): 237 s on 16 vCPUs (AMD EPYC).", "r²SCAN relaxation of the superlattice (120 atoms): 279 s on 16 vCPUs (Intel Xeon)."]}